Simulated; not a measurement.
{"formula": "Nb6Cr5Al", "space_group": "Immm", "property": "magnetic moments under pressure", "method": {"name": "r²SCAN, from cells of slightly less and more volume with the shape and atoms relaxed, at 0 K", "program": "dft", "known_error": "In our tests of r²SCAN on three strongly magnetic metals, the net moment's fall with pressure was within 12% of the measured one in two of them, but three times too small in YFe₂, and in 29 crystals whose d ln m/d ln V was 1 or more, another meta-GGA found no magnetic order in half, and typically differed by a factor of two in the rest."}, "notes": ["The remaining notes are on the crystal's structure and ground state.", "r²SCAN puts the magnetic metals Cr, Fe and Co too low in energy beside many of their compounds, so one that has been made can seem unstable, most of all where that element is among its competing phases."], "caution": "Some of these results are doubtful; see the notes after them.", "structure": {"cell": {"a": 4.384, "b": 6.26, "c": 13.213}, "sites": [["Nb", "4g", 0, 0.238, 0], ["Nb", "8l", 0, 0.2546, 0.3302], ["Cr", "2b", 0, 0.5, 0.5], ["Cr", "4i", 0, 0, 0.1689], ["Cr", "4j", 0.5, 0, 0.3399], ["Al", "2c", 0.5, 0.5, 0]], "relaxed_in": "r²SCAN", "starting_structure": "a guess, made by putting other elements into a known structure and scaling its cell"}, "values": {"log_moment_slope_with_log_volume": null, "hydrostatic_bulk_modulus_GPa": 160}, "ground_state": {"method": "r²SCAN", "program": "dft", "energy_above_hull_meV_per_atom": 190, "magnetic_order": "ferromagnetic", "kind_of_order_is_decided_in_this_method": false}, "notes_on_the_results": {"notes": ["With 2% less and more volume (steps of 0.02 in ln V), and the shape and atoms relaxed, in the same magnetic order, the pressure changes by +3.05 and −3.36 GPa, which is a bulk modulus of 160 GPa. Each 1% of volume changes a by 0.33%, b by 0.34% and c by 0.33%.", "The integral of the spin density's size, which is 0.45 μB per atom, changes by −90.14% when squeezed and by +20.87% when stretched, but some spins turn over, so no slope is given.", "The remaining notes are on the crystal's structure and ground state.", "The magnetic order is undecided, since the lowest states are too close to rank with confidence. DFT often gives a metal weak moments that the real one lacks, so this one's may not be real."]}, "run_times": {"this_property": ["r²SCAN relaxation in a fixed cell, 7 runs (12 atoms, 480 k-points, spin-polarised): from 35 s (1 step) to 1.9 min (4 steps) on 16 vCPUs, summing to 7.8 min."]}}